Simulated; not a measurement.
{"title": "Sb dissolved in MoSi₂", "series": ["Guests in MoSi₂, between the sites", "Guests in MoSi₂, on the Mo site", "Guests in MoSi₂, on the Si site", "Sb in silicides, between the sites", "Sb in silicides, on a metal's site", "Sb in silicides, on a non-metal's site"], "method": "Plane-wave PAW DFT in our DFT code, in a neutral periodic cell of the ideal crystal, of fixed size, at 0 K, with no zero-point energy or spin–orbit coupling. The learned potential PET-OMat-S 1.0 proposed starting structures, and gives none of the values. r²SCAN relaxed them with quicker settings: a 2×2×2 k-mesh, a smearing of 0.2 eV, coarser grids, larger cores for a host's late metals, and plane waves that fade out around 390 eV. r²SCAN's energies are single points at those structures, on a 5×5×5 mesh (interpolated from a coarser one) with that cutoff at 450 eV and a search for lower electronic and magnetic states, and are extrapolated from a smearing of 0.1 eV to none. PBEsol, RPBE and optB86b-vdW gave single points on the coarse mesh, with spin only where r²SCAN has moments and with those structures stretched to each one's own lattice, and take r²SCAN's correction for the mesh.", "definitions": "A solution energy is that of putting one guest atom in the crystal, and is positive where that costs energy. The guest comes from rhombohedral Sb. A removed host atom goes to a reservoir at either of two limits. Each is where the host meets that pure element (body-centred cubic Mo; diamond-cubic Si) or, if that comes first, where the other element's vacancies cost nothing. Each method has its own limits, which are named as in r²SCAN. These are outer bounds, which ignore antisites, the host's other compounds and any that the guest would form. A relaxation volume is by how much the defect would swell the crystal at a fixed shape (which the bulk modulus also assumes), from the cell's pressure. The strain energy is roughly what that swelling would take off the solution energy, and hasn't been taken off. A route's highest saddle includes the making of any vacancy, and so is its activation energy in equilibrium, along its easiest direction. Routes and sites that aren't listed aren't compared, and may be lower.", "known_errors": "These solution energies haven't been checked against measurements. Interstitials' barriers in compounds haven't been checked against measurements. In compounds, activation energies were on average 51% off the measured ones, and 9 of 10 were too high. That misses our mark for the values. In tests, a final mesh 1.6 times as dense moved 9 solution energies by 0.03 eV on average (0.9% of their size, and 0.06 eV at most). Cells of twice the size moved 15 solution energies by 0.05 eV on average (1.4% of their size, and 0.19 eV at most). VASP in our DFT code's place moved 9 solution energies by 0.01 eV on average (0.3% of their size, and 0.03 eV at most).", "doubts": ["Some of these results are doubtful; see the notes after them."], "host": {"name": "MoSi₂", "structure": "tetragonal MoSi₂ type", "space_group": "I4/mmm (139)", "r²SCAN lattice constants, Å": [3.202, 3.202, 7.819], "r²SCAN bulk modulus, GPa": 219, "supercell": "192 sites, at least 15.01 Å from their images", "formation energy, eV per atom": {"r²SCAN": -0.47, "PBEsol": -0.6, "RPBE": -0.46, "optB86b-vdW": -0.46}, "r²SCAN mean Bader charges, e": {"Mo": 0.15, "Si": -0.08}, "r²SCAN chemical potentials, in eV from the pure elements'": {"Mo-rich": {"Mo": 0.0, "Si": -0.71}, "Si-rich": {"Mo": -1.41, "Si": 0.0}}}, "sites": {"on the Mo site": {"solution energy, eV": {"against pure Mo": {"r²SCAN": 7.68, "PBEsol": 6.91, "RPBE": 6.84, "optB86b-vdW": 6.82}, "Mo-rich": {"r²SCAN": 7.68, "PBEsol": 6.91, "RPBE": 6.84, "optB86b-vdW": 6.82}, "Si-rich": {"r²SCAN": 6.27, "PBEsol": 5.1, "RPBE": 5.46, "optB86b-vdW": 5.44}}, "agreement": "r²SCAN, PBEsol, RPBE and optB86b-vdW put its value against pure Mo from 6.82 to 7.68 eV, a spread of 11% of r²SCAN's value.", "in r²SCAN": {"guest's nearest atoms' distances, Å": {"Si": [2.77, 2.77, 2.79, 2.79, 2.79, 2.79, 2.8, 2.8, 2.8, 2.8], "Mo": [3.17, 3.18, 3.2, 3.21]}, "guest's Bader charge, e": 0.1, "guest's Bader volume, Å³": 18.3, "guest's moment, μB": 0.0, "relaxation volume, Å³": 13.8, "those distances in the perfect crystal, Å": {"Si": [2.6, 2.6, 2.6, 2.6, 2.6, 2.6, 2.6, 2.6, 2.62, 2.62], "Mo": [3.2, 3.2, 3.2, 3.2]}, "guest's distance from the site, Å": 0.02, "largest move of a host atom, Å": 0.2, "strain energy of the fixed cell, eV": 0.05, "atoms around the guest (x y z from it, Å)": "Si 0.01 0.01 -2.77; Si 0.01 0.01 2.77; Si -1.73 -1.73 1.33; Si -1.73 -1.73 -1.33; Si 1.75 -1.72 -1.33; Si 1.75 -1.72 1.33; Si -1.73 1.75 -1.33; Si -1.73 1.75 1.33; Si 1.74 1.75 1.33; Si 1.74 1.75 -1.33; Mo 0.01 -3.17 0.00; Mo -3.18 0.01 0.00; Mo 3.20 0.01 0.00; Mo 0.01 3.21 0.00"}}, "on the Si site": {"solution energy, eV": {"against pure Si": {"r²SCAN": 2.29, "PBEsol": 2.23, "RPBE": 2.24, "optB86b-vdW": 2.15}, "Mo-rich": {"r²SCAN": 1.58, "PBEsol": 1.32, "RPBE": 1.55, "optB86b-vdW": 1.46}, "Si-rich": {"r²SCAN": 2.29, "PBEsol": 2.23, "RPBE": 2.24, "optB86b-vdW": 2.15}}, "agreement": "r²SCAN, PBEsol, RPBE and optB86b-vdW put its value against pure Si from 2.15 to 2.29 eV, a spread of 6% of r²SCAN's value.", "in r²SCAN": {"guest's nearest atoms' distances, Å": {"Mo": [2.65, 2.67, 2.67, 2.67, 2.67], "Si": [2.7, 2.72, 2.72, 2.72, 2.72, 3.22, 3.23, 3.23, 3.23]}, "guest's Bader charge, e": -0.04, "guest's Bader volume, Å³": 16.6, "guest's moment, μB": 0.0, "relaxation volume, Å³": 9.5, "those distances in the perfect crystal, Å": {"Si": [2.58, 2.63, 2.63, 2.63, 2.63, 3.2, 3.2, 3.2, 3.2], "Mo": [2.6, 2.6, 2.6, 2.6, 2.62]}, "guest's distance from the site, Å": 0.04, "largest move of a host atom, Å": 0.11, "strain energy of the fixed cell, eV": 0.02, "atoms around the guest (x y z from it, Å)": "Mo 0.00 0.00 2.65; Mo 1.63 1.63 -1.35; Mo 1.63 -1.63 -1.35; Mo -1.63 1.63 -1.35; Mo -1.63 -1.63 -1.35; Si 0.00 0.00 -2.70; Si -1.67 -1.67 1.34; Si 1.67 -1.67 1.34; Si -1.67 1.67 1.34; Si 1.67 1.67 1.34; Si -3.22 0.00 -0.04; Si 0.00 3.22 -0.04; Si 3.22 0.00 -0.04; Si 0.00 -3.23 -0.04"}}, "added, as an interstitial": {"solution energy, eV": {"r²SCAN": 7.65, "PBEsol": 7.36, "RPBE": 7.23, "optB86b-vdW": 7.15}, "agreement": "r²SCAN, PBEsol, RPBE and optB86b-vdW put it from 7.15 to 7.65 eV, a spread of 7% of r²SCAN's value.", "in r²SCAN": {"form": "The guest is on a site of Si, 0.04 Å from its centre. Empty or shared site: Si (2.5 Å from the guest). An atom of Si (2.8 Å from the guest) lies off the sites, 2.25 Å from an atom of Si. An atom of Si (3.4 Å from the guest) lies off the sites, 2.2 Å from an atom of Si.", "guest's nearest atoms' distances, Å": {"Mo": [2.69, 2.69, 2.69, 2.69, 2.69], "Si": [2.74, 2.74, 2.75, 2.76, 2.85, 3.22, 3.23, 3.23, 3.26, 3.4]}, "guest's moment, μB": 0.0, "relaxation volume, Å³": 28.6, "atoms around the guest (x y z from it, Å)": "Mo -1.70 1.65 -1.27; Mo 1.70 1.65 -1.27; Mo -1.68 -1.69 -1.26; Mo 1.68 -1.69 -1.26; Mo 0.00 -0.01 2.69; Si -1.67 1.65 1.41; Si 1.67 1.65 1.41; Si -1.67 -1.68 1.41; Si 1.67 -1.68 1.41; Si 0.00 -0.79 -2.74; Si 0.00 3.22 0.05; Si -3.23 -0.01 0.04; Si 3.23 -0.01 0.04; Si 0.00 -3.26 0.05; Si 0.00 1.43 -3.08", "strain energy of the fixed cell, eV": 0.22}}}, "compared": {"Mo-rich": {"lowest of these sites": {"r²SCAN": "Si site", "PBEsol": "Si site", "RPBE": "Si site", "optB86b-vdW": "Si site"}, "each route's highest saddle over the guest on its lowest site, eV": {"as an interstitial": {"r²SCAN": 8.97, "PBEsol": 8.94, "RPBE": 8.43, "optB86b-vdW": 8.44}, "by Si vacancies": {"r²SCAN": 1.65, "PBEsol": 1.77, "RPBE": 1.46, "optB86b-vdW": 1.57}}, "lowest of these routes": {"r²SCAN": "by Si vacancies", "PBEsol": "by Si vacancies", "RPBE": "by Si vacancies", "optB86b-vdW": "by Si vacancies"}}, "Si-rich": {"lowest of these sites": {"r²SCAN": "Si site", "PBEsol": "Si site", "RPBE": "Si site", "optB86b-vdW": "Si site"}, "each route's highest saddle over the guest on its lowest site, eV": {"as an interstitial": {"r²SCAN": 8.26, "PBEsol": 8.04, "RPBE": 7.74, "optB86b-vdW": 7.75}, "by Si vacancies": {"r²SCAN": 2.35, "PBEsol": 2.67, "RPBE": 2.15, "optB86b-vdW": 2.26}}, "lowest of these routes": {"r²SCAN": "by Si vacancies", "PBEsol": "by Si vacancies", "RPBE": "by Si vacancies", "optB86b-vdW": "by Si vacancies"}}}, "notes_on_the_results": {"doubts": ["In r²SCAN the guest and a vacancy on the Si sites still attract by 0.28 eV when 4.11 Å apart. If that comes from the cell's size, that site's solution, binding and activation energies are off by up to as much.", "The route as an interstitial has doubts, which its own record lists.", "The route by Si vacancies has doubts, which its own record lists."]}, "run_times": ["r²SCAN relaxation of the perfect supercell, in our DFT code (192 atoms): 129 s on 16 vCPUs (AMD EPYC).", "r²SCAN single points at the full cutoff, on the fine mesh with a search for lower electronic states, and on the coarse mesh, in our DFT code (192 atoms): 718 s on 32 vCPUs (AMD EPYC).", "single points in PBEsol, RPBE, optB86b-vdW, in our DFT code (192 atoms): 216 s on 8 vCPUs (AMD EPYC).", "relaxations of a reference crystal or molecule in each functional, in our DFT code, 8 runs (1 to 8 atoms): 5 to 59 s each on 8 vCPUs (AMD EPYC).", "a search for single sites' forms with the learned potential PET-OMat-S 1.0, which only proposes structures, 2 runs (192 atoms): 81 to 134 s each on 4 vCPUs (AMD EPYC).", "r²SCAN relaxations of one site, in our DFT code, 2 runs (192 atoms): 170 to 287 s each on 8 vCPUs (AMD EPYC 9755).", "r²SCAN single points at the full cutoff, on the fine mesh with a search for lower electronic states, and on the coarse mesh, in our DFT code, 5 runs (192 to 193 atoms): 49 to 65 s each on one H100.", "single points in PBEsol, RPBE, optB86b-vdW, in our DFT code, 3 runs (192 to 193 atoms): 15 to 37 s each on one H100.", "a search for forms and paths with the learned potential PET-OMat-S 1.0, which only proposes structures, 2 runs (193 atoms): 1,452 to 2,969 s each on 8 vCPUs (AMD EPYC, Intel Xeon).", "a stretch of the search for the lowest path, which is many r²SCAN relaxations and elastic bands, in our DFT code, 2 runs (193 atoms): 596 to 952 s each on one H100."]}